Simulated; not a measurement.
{"formula": "Zr5Bi3N", "space_group": "P6_3/mcm", "property": "relaxed structure and formation energy", "method": {"name": "r²SCAN", "program": "dft", "known_error": "On compounds other than oxides and halides in our tests, it missed measured formation enthalpies by 0.06 eV per atom and volumes by 1.6% on average. Its competing phases and elements may have used any of our builds. Put on one zero, their energies agreed within 0.13 meV per atom in nine of ten, but about one magnetic run in fifty ended in another state."}, "notes": ["A learned potential took the relaxation's first steps, and DFT finished it. No distortion of lower symmetry was looked for, except any that an order of spins or orbitals brings, so the crystal may be unstable against one.", "The hull is built from a list of measured and predicted phases of these elements, in the same method. Most of those were relaxed by a learned potential and then loosely by DFT, which in a few left the potential's cell as it was.", "In our tests the cohesive energies of 22 transition metals missed by 0.4 eV per atom on average, and a compound carries its elements' errors in proportion.", "Without spin–orbit coupling, which lowers free atoms of Tl, Pb, Bi and Po, the cohesive energy is too high.", "The states at the Fermi level are averaged over about 0.1 eV.", "A label such as Zr1 counts that element's sites, in the structure's order.", "The formation energy is relative to ω-Zr (lower in r²SCAN than its usual form), rhombohedral Bi and N₂ molecules.", "Our list of phases has no other structure of this formula, so none was compared."], "structure": {"cell": {"a": 8.569, "c": 5.931}, "sites": [["Zr", "4d", "1/3", "2/3", 0], ["Zr", "6g", 0.2119, 0, 0.25], ["Bi", "6g", 0.597, 0, 0.25], ["N", "2b", 0, 0, 0]], "relaxed_in": "r²SCAN", "before_relaxation": {"source": "a calculated one from the Alexandria database", "space_group": "P6_3/mcm", "cell": {"a": 8.634, "c": 5.948}, "sites": [["Zr", "4d", "1/3", "2/3", 0], ["Zr", "6g", 0.211, 0, 0.25], ["Bi", "6g", 0.5966, 0, 0.25], ["N", "2b", 0, 0, 0]]}}, "values": {"formation_energy_eV_per_atom": -0.731, "energy_above_hull_meV_per_atom": 65, "cohesive_energy_eV_per_atom": 5.19, "band_gap_eV": 0.0, "states_at_fermi_level_per_eV_per_atom": 0.68, "unenhanced_sommerfeld_coefficient_mJ_per_K2_per_mol_of_atoms": 1.6, "density_g_per_cm3": 9.66, "volume_Å3_per_atom": 20.95, "magnetic_order": "none", "formation_energy_with_spin_orbit_eV_per_atom": -0.699, "band_gap_with_spin_orbit_eV": 0.0, "states_at_fermi_level_with_spin_orbit_per_eV_per_atom": 0.66, "dimensions_of_bonding": 3, "is_polar": false, "nearest_neighbours_Å": {"Zr–N": 2.34, "Zr–Zr": 2.97, "Zr–Bi": 2.99}, "neighbours": {"Zr1": "8 Zr (2 at 2.97 and 6 at 3.80 Å) and 6 Bi at 3.00 Å", "Zr2": "2 N at 2.34 Å (78° apart), 5 Bi (2 at 2.99, 1 at 3.30 and 2 at 3.39 Å) and 10 Zr (2 at 3.14, 4 at 3.48 and 4 at 3.80 Å)", "Bi": "9 Zr at 2.99 to 3.39 Å and 2 Bi at 3.40 Å", "N": "6 Zr at 2.34 Å [NZr₆ octahedron, angles 84 to 96°]"}, "lowest_mixture_of_other_formulas": [{"formula": "Zr10Bi7", "space_group": "P-31m", "share_of_atoms": 0.63, "formation_energy_eV_per_atom": -0.463, "structure_is_by_analogy": true}, {"formula": "ZrN", "space_group": "P6_3/mmc", "share_of_atoms": 0.222, "formation_energy_eV_per_atom": -1.953, "structure_is_from": "our own calculations"}, {"formula": "ZrBi", "space_group": "Cmcm", "share_of_atoms": 0.148, "formation_energy_eV_per_atom": -0.477, "structure_is_from": "the Materials Project"}], "energy_above_that_mixture_meV_per_atom": 65}, "notes_on_the_results": {"notes": ["The values with spin–orbit coupling rest on a further run, with no atom moved. All the others leave it out. In our tests on four compounds of Pb, formation energies lay 0.12 eV per atom below measured enthalpies on average without the coupling, and 0.03 below with it. The coupling's change in the states at the Fermi level is only rough, above all near a band's edge, since its tetrahedra aren't corrected for the bands' curvature.", "The ZrN in the mixture lies 16 meV per atom below a measured form, which is in space group Fm-3m (COD 1538058).", "No lower state came from starting with parallel or opposed spins."]}, "run_times": {"relaxation_and_ground_state": ["The learned potential PET-MAD, first guess at the structure, which DFT may not use (18 atoms): 12 s on 4 vCPUs (AMD EPYC).", "r²SCAN single point, 6 runs (18 atoms): from 38 s (36 k-points, spin-polarised) to 1.7 min (96 k-points, spin-polarised, light settings) on 4 vCPUs (Intel Xeon), summing to 5.3 min.", "r²SCAN single point, 6 runs: from 15 s to 47 s (both of those: 18 atoms, 96 k-points, spin-polarised, light settings) on 16 vCPUs, summing to 3.0 min.", "r²SCAN relaxation, 2 runs (18 atoms): 14 s (175 k-points, 5 steps) and 18 s (324 k-points, 4 steps) on 16 vCPUs.", "r²SCAN single point with band energies (18 atoms, 175 k-points, bands at 78 k-points): 32 s on 16 vCPUs (Intel Xeon).", "r²SCAN single point with density of states (18 atoms, 80 k-points, 640-point k-mesh for the density of states): 24 s on 16 vCPUs (Intel Xeon).", "r²SCAN+SOC single point with density of states (18 atoms, 80 k-points, 640-point k-mesh for the density of states): 79 s on 16 vCPUs (Intel Xeon).", "Together these used 1.9 vCPU-hours."]}}